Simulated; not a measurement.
{"formula": "C3H6ClN3", "space_group": "P2_1/c", "property": "refractive index and optical absorption", "method": {"name": "r²SCAN+rVV10 by independent particles, moved to HSE06's gap, without excitons, local fields, phonons or spin–orbit coupling", "program": "dft", "known_error": "In our tests on three crystals of molecules or rare-gas atoms the refractive index was 6 to 9% too high, partly because their relaxed cells are denser than the measured ones."}, "notes": ["Local fields, which are strong in a molecule or a molecular ion, would lower the index most along its bonds, and can halve the birefringence.", "The onsets rest on HSE06's gap, which is too narrow in such crystals, and leave out excitons, which lower a real edge and so take back much of that error, or reverse it. In our two tests, that gap lay 0.3 and 0.4 eV above the measured edge of absorption.", "Coordinates of k are in the reciprocal axes of the conventional cell.", "The remaining notes are on the crystal's structure and ground state.", "In a crystal of molecules, the gap in r²SCAN+rVV10 was typically 35 to 45% narrower than by G₀W₀ in our tests."], "structure": {"cell": {"a": 9.33, "b": 4.854, "c": 13.991, "beta": 123.04}, "sites": [["C", "4e", 0.0631, 0.1734, 0.4294], ["C", "4e", 0.0828, 0.5394, 0.874], ["C", "4e", 0.3325, 0.0317, 0.5338], ["H", "4e", 0.0086, 0.136, 0.7061], ["H", "4e", 0.046, 0.7033, 0.59], ["H", "4e", 0.2708, 0.1895, 0.1795], ["H", "4e", 0.3037, 0.7748, 0.9171], ["H", "4e", 0.3699, 0.0028, 0.1347], ["H", "4e", 0.4649, 0.4867, 0.102], ["N", "4e", 0.2204, 0.2128, 0.5284], ["N", "4e", 0.2502, 0.6223, 0.9404], ["N", "4e", 0.2532, 0.0858, 0.1098], ["Cl", "4e", 0.3587, 0.0439, 0.8292]], "relaxed_in": "r²SCAN+rVV10", "starting_structure": "a measured one from the Crystallography Open Database"}, "values": {"refractive_index_at_long_wavelengths": 1.67, "electronic_permittivity": 2.8, "refractive_index_at_589_nm": 1.7, "refractive_index_at_589_nm_by_polarisation": {"at 21° from c": 1.66, "along b": 1.68, "at 54° from a": 1.76}, "birefringence_at_long_wavelengths": 0.093, "birefringence_at_589_nm": 0.101, "abbe_number": 39, "onset_of_direct_absorption_at_1_per_μm_eV": 5.88, "onset_above_band_gap_eV": 0.1, "onset_of_direct_absorption_at_10_per_μm_eV": 5.91, "direct_absorption_at_589_nm_per_μm": 0, "efficiency_of_an_ideal_solar_cell_0.5_μm_thick_by_direct_absorption_percent": 0.0}, "ground_state": {"method": "r²SCAN+rVV10", "program": "dft", "energy_above_hull_meV_per_atom": 250, "magnetic_order": "none"}, "notes_on_the_results": {"notes": ["Every transition is moved up by 1.01 eV, which makes the least direct gap 5.88 eV, as in HSE06. The band gap in HSE06 is 5.78 eV, and without phonons nothing is absorbed between the two.", "The transition across r²SCAN+rVV10's least direct gap, at a point near k = (0.28, 0.44, 0.12), is weak: its Kane energy 2|p|²/m is 0.22 eV, as a mean over polarisations. That is summed over the 2 transitions within about 0.03 eV of the lowest. The first transition at that point whose mean Kane energy is 1 eV or more lies 0.22 eV higher. But absorption is strong just above that gap, so the transition across the least direct gap doesn't describe the edge.", "The polarisations' onsets lie close together: their spread, from where one reaches 1 per μm to where all do, is 0.03 eV.", "Up to 13 eV, the mean ε₂, smoothed by 0.1 eV, has peaks of 2.8 at 6.2 eV, 2.8 at 8.1 eV, 2.1 at 9.3 eV and 2.4 at 11.7 eV."]}, "run_times": {"this_property": ["HSE06 single point with band energies (52 atoms, 12 k-points, bands at 8 k-points): 31 s on 16 vCPUs (AMD EPYC).", "r²SCAN+rVV10 single point with independent-particle optics (52 atoms, 36 k-points, 18-point k-mesh for the optics, 208 bands, k·p interpolation between the k-points): 23 s on 16 vCPUs (AMD EPYC).", "r²SCAN+rVV10 single point with independent-particle optics (52 atoms, 36 k-points, 1 k-point for the optics, 86 empty bands): 29 s on 16 vCPUs (AMD EPYC).", "Together these used 22 vCPU-minutes."]}}